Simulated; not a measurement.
{"property": "adsorption energy", "adsorbate": "Cl", "adsorbate_name": "chlorine atom", "adsorbate_formula": "Cl", "surface": "bare monoclinic WO₃(001)", "series": ["Adsorption of single atoms on bare monoclinic WO₃(001), changing the element", "Adsorption of Cl on bare oxides, changing the oxide"], "definition": "The energy of the slab with one adsorbate, less those of the relaxed clean slab and the free adsorbate, so that a negative one means binding. It has no zero-point, thermal or spin–orbit term.", "method": "Plane-wave PAW DFT, with a dipole correction and Gaussian smearing of 0.01 eV, extrapolated to none. r²SCAN+rVV10 relaxed the slabs at a cutoff of 570 eV with a shifted 2×2 mesh. rev-vdW-DF2, RPBE-D3, HSE06-D3 and ωB97M-V are self-consistent single points on those structures, at 510 eV (570 for ωB97M-V). D3 is the dftd3 library's, with zero damping for RPBE and Becke–Johnson damping for HSE06. The free adsorbate is in a box, at Γ. The DFT code's cutoffs are the middle of a smooth edge, and its single points have its search for lower electronic states. Its runs with the adsorbate are spin-polarised, with the total moment held.", "slab": "The slab was cut from the bulk crystal, with 4 layers of octahedra, of which the lowest 2 are held. Half of the outer W keep their upright O. Its back is bare and relaxed. Its cell has 96 O and 32 W, and one adsorbate on one side, which is 0.92 per nm².", "search": "The learned potential PET-MAD with D3 proposed poses from 64 starts and 8 further moves. DFT took a few steps in 11 trials, and went on to relax 5. The search didn't look for reactions with the surface or for sites beneath it, which may lie lower. Starts were put in contact, so a barrier may lie between the gas and a structure here.", "known_errors": "Against 25 measured energies of small molecules on bare MgO, TiO₂ and ZnO, r²SCAN+rVV10 passed our check. It missed them by 0.12 eV on average (20% of their mean), always binding too strongly, and changes between like cases by 0.08 eV (23%). The other methods' errors in the energies were 9% in rev-vdW-DF2, 17% in RPBE-D3, 24% in HSE06-D3 and 19% in ωB97M-V. None of those adsorbates had Cl, so this case counts as unchecked. In 76 adsorptions of molecules on silicon and, less often, its oxide and nitride, mostly weak ones, the mean differences from our values corrected to CCSD(T) were 8% (0.05 eV) for r²SCAN+rVV10, 10% for rev-vdW-DF2, 12% for ωB97M-V, 15% for RPBE-D3 and 17% for HSE06-D3. In 70 random cases, two searches that were at least as thorough as this one differed by over 0.05 eV in five (by up to 1.2 eV, or about 50%), and in a sixth only one of them found a minimum with the molecule whole. So a lower structure is missed in a few per cent or more. In 25 cases, 1.3 to 2 times the area moved the energy by 0.02 eV on average (1%), and 0.19 at most.", "notes": ["The crystal's relaxed lattice is up to 2.5% from the measured one (Acta Cryst. B 25, 1420), and the slab's W planes lie 3 to 4% further apart than in that relaxed crystal."], "adsorption_energy_eV": {"r²SCAN+rVV10": -0.67, "rev-vdW-DF2": -0.68, "RPBE-D3": -0.36, "HSE06-D3": -0.38, "ωB97M-V": -0.35}, "the_same_from_half_of_Cl2_eV": {"r²SCAN+rVV10": 0.64, "rev-vdW-DF2": 0.73, "RPBE-D3": 0.93, "HSE06-D3": 0.93, "ωB97M-V": 0.9}, "in_r²SCAN+rVV10": {"geometry": {"about": "A bond here is a distance within 0.4 Å of the sum of two covalent radii, or 0.3 Å with H.", "binding": "It is bonded to 1 W of the surface.", "bonds_to_the_surface": {"adsorbate Cl to surface W (which had bonds to 5 O)": {"ang": [2.63], "bond_index_ICOBI": [0.29]}}, "height_of_its_lowest_Cl_over_the_outermost_O_ang": 0.23, "largest_move_in_the_slab_but_for_H_ang": {"O": 0.17}, "shortest_distance_to_its_periodic_images_ang": 10.42}, "parts_of_the_energy_eV": {"straining_the_slab": 0.23, "joining_the_two_in_those_shapes": -0.9}, "rVV10's_term_within_the_whole_eV": -0.18, "bader_charges_e": {"net_on_the_adsorbate's_atoms": -0.17, "at_its_closest_bonds_before_and_after": {"surface W (which had bonds to 5 O)": [3.13, 3.13]}}, "shift_of_the_vacuum_level_on_adsorption_eV": 0.02, "moments_muB": {"free_adsorbate": 1.0, "clean_slab": 0.0, "slab_with_the_adsorbate": 1.0, "of_which_on_the_adsorbate_by_hirshfeld": 0.65, "largest_on_an_atom_of_the_slab": {"O": 0.3}}, "vibrations": {"about": "Harmonic and unscaled. The slab is fixed but for atoms bonded to the adsorbate (unless 6.5 or more times as heavy as their partner), so some modes are partly the slab's. The zero-point change is with all of it fixed. The adsorbed list has only modes with over 12% of their kinetic energy on the adsorbate. Modes against the surface are rough, and those under 100 cm⁻¹ aren't listed.", "adsorbed_per_cm": [257], "change_of_zero_point_energy_on_adsorption_eV": 0.03}, "structure": {"about": "In Å, from the slab's nearest atom, with z along the outward normal.", "cell_ang": [[10.416, 0.0, 0.0], [-0.042, 10.416, 0.0], [0.0, 0.0, 33.0]], "adsorbate": ["Cl 1.26 0.77 1.93"], "nearest_atoms_of_the_slab": ["O 0.00 0.00 0.00", "W 1.42 1.19 -0.66", "O 0.29 2.62 -0.20", "O 2.58 -0.33 -0.55", "O 2.88 2.28 -0.54", "O 3.72 -1.47 1.68", "O -1.15 -1.85 1.70", "O 4.03 3.38 1.72", "W -1.12 -1.57 0.03", "O -1.42 3.67 1.71"]}}, "orbital_levels_from_the_vacuum_eV": {"about": "A thin slab's edges differ from a thick crystal's, and may be those of either face. An empty level within 1.2 eV of the vacuum is left out.", "r²SCAN+rVV10": {"clean_slab_over_the_whole_zone": {"highest_filled": -8.24, "lowest_empty": -6.9}, "free_adsorbate": {"highest_filled": -8.41, "lowest_empty": -7.13}, "clean_slab_on_the_mesh": {"highest_filled": -8.37, "lowest_empty": -6.31}, "with_the_adsorbate_on_the_mesh": {"highest_filled": -8.39, "lowest_empty": -7.33, "shares_of_those_on_the_adsorbate": [0.0, 0.62]}}, "HSE06": {"clean_slab_over_the_whole_zone": {"highest_filled": -8.99, "lowest_empty": -6.78}, "free_adsorbate": {"highest_filled": -9.18, "lowest_empty": -6.64}, "clean_slab_on_the_mesh": {"highest_filled": -9.12, "lowest_empty": -6.17}, "with_the_adsorbate_on_the_mesh": {"highest_filled": -9.1, "lowest_empty": -6.92, "shares_of_those_on_the_adsorbate": [0.0, 0.65]}}}, "runs_below": "They are those on the slab with its adsorbate, and any that ran out of memory. The references' had like inputs, and are left out with their warnings. The first steps were stopped after six on purpose, which the DFT code can call a failure.", "run_times": ["search for poses with the learned potential PET-MAD-S 1.6.0 and D3 (129 atoms): 709 s on 16 vCPUs (Intel Xeon).", "r²SCAN+rVV10 first steps from several poses in the DFT code, 3 runs (129 atoms): 615 to 1,757 s each on 16 vCPUs (AMD EPYC, Intel Xeon).", "r²SCAN+rVV10 relaxation, 5 runs (129 atoms): 272 to 533 s each on 16 vCPUs (AMD EPYC, Intel Xeon).", "r²SCAN+rVV10 forces at displaced structures, for vibrations, in the DFT code (129 atoms): 812 s on 16 vCPUs (AMD EPYC).", "r²SCAN+rVV10 single point, 2 runs (129 atoms): 259 to 825 s each on 16 vCPUs (AMD EPYC, Intel Xeon).", "rev-vdW-DF2 and RPBE single points (129 atoms): 284 s on 16 vCPUs (AMD EPYC).", "run in the DFT code that needed more memory, 2 runs: 891 to 1,826 s each on 16 vCPUs (AMD EPYC).", "HSE06 single point (129 atoms): 1,571 s on 32 vCPUs (AMD EPYC).", "ωB97M-V single point (129 atoms): 5,888 s on 32 vCPUs (Intel Xeon)."]}